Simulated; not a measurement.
{"formula": "K2ZrI2Cl4", "space_group": "I4/mmm", "property": "effective masses", "method": {"name": "r²SCAN+rVV10 without spin–orbit coupling or phonons, as the bare bands' conductivity masses, averaged over each edge's carriers at 300 K", "program": "The DFT code and BoltzTraP2 26.3.1", "known_error": "In our tests against HSE06 with spin–orbit coupling, r²SCAN's mean masses were 8% off for the electrons of 12 semiconductors and 13% off for the holes of nine, which were mostly too light."}, "notes": ["A carrier's mass is the harmonic mean over directions.", "The distance to the next band is the least at one k-point, among the states within 0.1 eV of the edge.", "Spin–orbit coupling on its heavy atoms can change the masses markedly.", "The remaining notes are on the crystal's structure and ground state.", "The gap of a halide in r²SCAN+rVV10 is typically 25 to 35% too narrow, by our tests.", "With spin–orbit coupling a gap in r²SCAN+rVV10 is usually too narrow, so it needn't be nearer the real one than the gap without."], "values": {"electron_mass_mₑ": 1.7, "electron_masses_by_direction_mₑ": {"in the ab plane": 2.7, "along c": 0.99}, "electron_density_of_states_mass_mₑ": 5.3, "effective_density_of_conduction_states_at_300_K_per_cm3": 3e+20, "conduction_bottom_at": "Γ", "distance_to_the_next_conduction_band_eV": 0.0, "hole_mass_mₑ": 1.5, "hole_masses_by_direction_mₑ": {"in the ab plane": 2.5, "along c": 0.82}, "hole_density_of_states_mass_mₑ": 2.2, "effective_density_of_valence_states_at_300_K_per_cm3": 8e+19, "valence_top_at": "Γ", "distance_to_the_next_valence_band_eV": 0.0}, "structure": {"cell": {"a": 7.238, "c": 11.102}, "sites": [["K", "4d", 0, 0.5, 0.25], ["Zr", "2a", 0, 0, 0], ["I", "4e", 0, 0, 0.2606], ["Cl", "8h", 0.2394, 0.2394, 0]], "relaxed_in": "r²SCAN+rVV10", "starting_structure": "a calculated one from the Alexandria database"}, "ground_state": {"method": "r²SCAN+rVV10", "program": "dft", "energy_above_hull_meV_per_atom": 34, "magnetic_order": "none"}, "notes_on_the_results": {"notes": ["Two bands meet at the conduction bottom, to within 5 meV."]}, "run_times": {"this_property": ["r²SCAN+rVV10 single point with band energies, 2 runs (9 atoms, 32 k-points): 13 s (bands at 22 k-points) and 15 s (bands at 27 k-points) on 4 vCPUs (Intel Xeon).", "r²SCAN+rVV10 single point with band energies, 4 runs (9 atoms, 32 k-points): from 13 s (bands at 144 k-points) to 53 s (bands at 320 k-points) on 16 vCPUs (Intel Xeon), summing to 97 s.", "BoltzTraP2, band interpolation and Boltzmann transport (9 atoms, 8 bands, 425 irreducible k-points): 10 s on 4 vCPUs (AMD EPYC).", "Together these used 28 vCPU-minutes."]}}